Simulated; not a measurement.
{"formula": "Ca2Cu3AgGe4", "space_group": "P-4m2", "property": "Bader charges", "method": {"name": "r²SCAN, with Bader's analysis of the density", "program": "our DFT code", "known_error": "In our tests on over 100 crystals, our DFT code's and VASP's mean charges of an element differed by 0.01 e in the median, and by about 0.3 e at most, in perchlorates, where our DFT code's match a calculation with all the electrons."}, "notes": ["Sites are numbered by element in the order of the structure's list, and are given only where an element's atoms differ by 0.05 e or more.", "A Bader charge is not an oxidation state: in a salt it's usually smaller, and in an alloy it also counts how the atoms share the space.", "Our own script averages the atoms' charges, and gives any maximum of the density on a bond between two like atoms of a non-metal or metalloid to those atoms.", "Electrons between the atoms, as in an electride, count as an atom's unless the density has a maximum there."], "structure": {"cell": {"a": 4.165, "c": 10.387}, "sites": [["Ca", "2g", 0, 0.5, 0.2519], ["Cu", "1a", 0, 0, 0], ["Cu", "2g", 0, 0.5, 0.6287], ["Ag", "1b", 0.5, 0.5, 0], ["Ge", "1c", 0.5, 0.5, 0.5], ["Ge", "1d", 0, 0, 0.5], ["Ge", "2g", 0, 0.5, 0.8571]], "relaxed_in": "r²SCAN", "starting_structure": "a calculated one from the Alexandria database"}, "values": {"mean_charges_e": {"Ca": 1.41, "Cu": -0.27, "Ag": -0.37, "Ge": -0.41}, "charges_of_unlike_sites_e": {"Cu1": -0.1, "Cu2": -0.36, "Ge1": -0.28, "Ge2": -0.28, "Ge3": -0.54}, "mean_basin_volumes_Å3": {"Ca": 13.8, "Cu": 16.1, "Ag": 20.1, "Ge": 21.1}}, "ground_state": {"method": "r²SCAN", "program": "our DFT code", "energy_above_hull_meV_per_atom": 69, "magnetic_order": "none"}, "run_times": {"this_property": ["Our DFT code, r²SCAN single point with Bader charges (10 atoms, 486 k-points): 46 s on 4 vCPUs (AMD EPYC)."]}}